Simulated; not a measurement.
{"material": "YRh₅ on AlGaN₂(10-10)", "family": "contacts to nitride semiconductors", "design": {"semiconductor": "AlGaN2", "face": "(10-10)", "contact": "YRh5"}, "name": "YRh₅ on AlGaN₂(10-10)", "semiconductor": "AlGaN2", "semiconductor_face": "(10-10)", "contact": "YRh5", "contact_structure": "relaxed from COD 1523668", "contact_space_group": "P6/mmm", "spin": "none, so any magnetic order is left out", "terminating_element": null, "segregated_element": null, "method": "Periodic cells of alternating semiconductor and contact, each with two interfaces and its own orientation of the contact, which takes the strain. The learned potential PET-MAD chose each cell's endings and arrangement. Our DFT code then relaxed all but the semiconductor's middle in r²SCAN (with that build's own PAW datasets, at 510 eV). That build's own runs of the bulk crystals set its energies and levels against tables of the crystals' lattices, energies of formation and HSE06 band edges. Those tables and the comparison with measurements were made beforehand, with older builds of our DFT code. A barrier joins r²SCAN's Fermi level to the bulk's HSE06 band edges through the electrostatic potential in that middle, with spin–orbit coupling in the valence edge. It is the named face's, and the interface energy is the mean of that face's and the opposite one's. The interface energy is against the bulk semiconductor and the strained contact, whose strain energy is the learned potential's, at the chemical potentials given, which are in the middle of any range that is left free, and against the pure element for any added atoms. That with no reservoir has each cell at the potentials that favour it least, of those that the two crystals allow with the difference between the two mixed elements held as given. A relaxation has settled once its forces are under 0.12 eV/Å and the next step promises under 0.03 eV, or once they are under 0.35 eV/Å and two steps have gained under 0.03 eV.", "check_against_measurements": {"summary": "This method failed its comparison with measurements on such contacts. Against published electron barriers of 13 contacts on GaN and AlN, it was 1.16 eV off (root mean square), though studies of n-type and p-type layers differ by more than that among themselves. Within one study, the difference between two contacts was 1.00 eV off, which is worse than the 0.42 eV of predicting none. AlGaN₂, BN, most compounds and interface energies are unchecked. That comparison came before the search was made to favour stoichiometric faces, and a rerun of most of its cases was still worse than predicting none. The calculated gaps of GaN and AlN are 3.15 and 5.61 eV, against a measured 3.43 (Liu et al., MRS Proceedings) and 6.02 (Physical Review B 82, 075208, 2010). So these values are this method's, and aren't known to be a real contact's.", "properties": {}}, "notes": ["this face is nonpolar, but the ordered crystal's two sides differ, so the barrier is one side's, and is rough, as the potential's slope in the semiconductor's middle is followed in a straight line to the face", "every interface is clean and at 0 K; the search lets the outer 3 to 4 Å of each crystal mix, which for a reactive metal can take up most or all of the contact, as that may be only 11 Å thick", "the search is short and can miss the lowest arrangement, and the barriers have no image lowering or band bending", "the k-mesh is shifted to leave out the zone's centre, so states at a band's very edge aren't sampled; a negative barrier means that the Fermi level lies in the band, and its size is rough", "VASP supplied the band edges' small steps from the k-mesh to the true extrema, and the spin–orbit shift", "the two mixed elements' chemical potentials differ as the energies of formation of AlN and GaN do, or as nearly as the contact allows", "in choosing the cells, any more or less N than a stoichiometric face has was priced at whichever end of the semiconductor's range of chemical potentials favours it least", "AlGaN₂ is an ordered crystal, which stands for the alloy with equal parts"], "electron_barrier_eV": 2.21, "hole_barrier_eV": 1.97, "hse06_band_gap_eV": 4.18, "interface_energy_J_per_m2": null, "interface_energy_with_no_reservoir_J_per_m2": null, "values_are": "means over the cells", "cells_without_a_result": 0, "barrier_standard_error_eV": 0.19, "barrier_standard_error_is": "from the 0.27 eV by which such a contact's cells usually scatter", "chemical_potentials_against_the_elements_eV": {"Al": -2.6, "Ga": -0.65, "N": -0.65, "Y": -0.98, "Rh": -0.2}, "cells": [{"contact_face": "(10-10)", "contact_strains_percent": [-1.7, -2.2], "area_angstrom2": 64.1, "formula": "Al36Ga39N76Rh46Y14", "electron_barrier_eV": 2.2, "hole_barrier_eV": 1.99, "interface_energy_J_per_m2": null, "rough_electron_barrier_at_the_opposite_face_eV": 2.43, "k_mesh": [6, 2, 1], "largest_force_eV_per_angstrom": 0.113, "relaxation_settled": true, "thickest_mixed_layer_angstrom": 0.7, "contact_atoms": 60, "contact_atoms_over_3.6_angstrom_from_the_semiconductors": 43, "structure_from_the_learned_potential": {"lattice_angstrom": [[0.0, 5.098, 0.0], [-12.582, 0.0, 0.0], [6.242, -2.436, 41.851]], "species": ["Rh", "Rh", "Rh", "Rh", "Rh", "Rh", "Rh", "Rh", "Rh", "Rh", "Rh", "Rh", "Rh", "Rh", "Rh", "Y", "Y", "Y", "Ga", "Y", "Ga", "N", "N", "N", "Ga", "Ga", "N", "N", "Al", "Al", "Al", "N", "N", "Al", "N", "N", "N", "Ga", "N", "Ga", "N", "Ga", "Ga", "Al", "Al", "Al", "Al", "N", "N", "N", "N", "N", "N", "N", "N", "Ga", "Ga", "Ga", "Ga", "Al", "N", "Al", "N", "Al", "N", "Al", "N", "Ga", "N", "Ga", "N", "Ga", "N", "Ga", "N", "Al", "N", "Al", "N", "Al", "N", "Al", "N", "Ga", "N", "Ga", "N", "Ga", "N", "Ga", "N", "Al", "N", "Al", "N", "Al", "N", "Al", "N", "Ga", "N", "Ga", "N", "Ga", "N", "Ga", "N", "Al", "N", "Al", "N", "Al", "N", "Al", "N", "Ga", "N", "Ga", "N", "Ga", "N", "Ga", "N", "Al", "N", "Al", "N", "Al", "N", "Al", "N", "Ga", "N", "Ga", "N", "Ga", "N", "Ga", "N", "Al", "Al", "Al", "Al", "N", "N", "N", "N", "N", "N", "N", "N", "Ga", "Ga", "Ga", "Ga", "Al", "Al", "N", "Al", "Al", "N", "N", "N", "N", "N", "Ga", "N", "Ga", "Ga", "N", "Y", "Rh", "Y", "Y", "Y", "Rh", "Rh", "Rh", "Rh", "Rh", "Rh", "Rh", "Rh", "Rh", "Rh", "Rh", "Rh", "Y", "Y", "Y", "Rh", "Rh", "Rh", "Rh", "Rh", "Rh", "Rh", "Rh", "Rh", "Rh", "Rh", "Rh", "Rh", "Rh", "Rh", "Y", "Y", "Y", "Rh", "Rh", "Rh"], "cartesian_positions_angstrom": [[-1.648, 5.274, -17.88], [-5.882, 0.276, -18.03], [-10.021, -0.041, -18.156], [-7.842, 3.74, -18.406], [-12.176, 3.81, -17.523], [-3.77, 3.994, -17.481], [-3.691, 1.514, -17.332], [-12.104, 1.309, -17.198], [-9.762, 2.408, -17.347], [-1.54, 2.692, -16.221], [-6.177, 2.614, -16.727], [-7.973, 0.692, -16.597], [-8.418, 3.254, -15.392], [-11.258, 2.926, -15.223], [-4.038, 2.9, -15.188], [-4.851, 0.275, -14.873], [-10.782, 0.316, -14.7], [-1.542, 0.112, -14.691], [-7.934, 0.211, -14.137], [-6.393, 2.768, -13.44], [-9.569, 2.679, -13.244], [-3.148, 0.513, -13.182], [-12.553, 0.569, -13.183], [-6.314, 0.423, -13.163], [-12.453, 2.472, -13.2], [-3.19, 2.409, -13.08], [-9.372, 0.77, -13.018], [-9.442, 3.278, -11.399], [-3.143, 5.077, -11.397], [-12.58, 5.102, -11.411], [-9.432, 0.073, -11.31], [-0.017, 3.195, -11.424], [-3.135, 3.176, -11.348], [-6.292, 5.12, -11.312], [-6.295, 3.232, -11.277], [-1.57, 0.55, -10.46], [-4.701, 0.575, -10.438], [-7.877, 2.565, -10.432], [-11.028, 0.598, -10.434], [-11.011, 2.556, -10.462], [-7.862, 0.61, -10.397], [-1.555, 2.503, -10.447], [-4.734, 2.53, -10.413], [-1.569, 5.095, -8.637], [-11.017, 5.114, -8.622], [-4.711, 5.1, -8.618], [-7.863, 5.114, -8.6], [-11.016, 3.216, -8.647], [-7.876, 3.219, -8.617], [-1.569, 3.198, -8.644], [-4.706, 3.205, -8.614], [-6.285, 0.585, -7.71], [-0.005, 0.58, -7.718], [-3.137, 0.573, -7.719], [-9.445, 0.588, -7.711], [-6.294, 2.55, -7.715], [-12.582, 2.542, -7.722], [-9.446, 2.551, -7.716], [-3.136, 2.535, -7.713], [-6.288, 0.009, -5.896], [-6.291, 3.214, -5.903], [-3.142, 0.006, -5.9], [-3.144, 3.21, -5.905], [-12.583, 0.007, -5.9], [-12.581, 3.209, -5.91], [-9.438, 0.01, -5.897], [-9.439, 3.214, -5.903], [-7.864, 2.55, -4.994], [-7.864, 0.584, -4.994], [-4.718, 2.55, -4.994], [-4.718, 0.584, -4.994], [-1.573, 2.55, -4.994], [-1.573, 0.584, -4.994], [-11.009, 2.55, -4.994], [-11.009, 0.584, -4.994], [-4.718, 0.012, -3.178], [-4.718, 3.217, -3.178], [-1.573, 0.012, -3.178], [-1.573, 3.217, -3.178], [-11.009, 0.012, -3.178], [-11.009, 3.217, -3.178], [-7.864, 0.012, -3.178], [-7.864, 3.217, -3.178], [-6.291, 2.55, -2.27], [-6.291, 0.584, -2.27], [-3.145, 2.55, -2.27], [-3.145, 0.584, -2.27], [-12.582, 2.55, -2.27], [-12.582, 0.584, -2.27], [-9.436, 2.55, -2.27], [-9.436, 0.584, -2.27], [-3.145, 0.012, -0.454], [-3.145, 3.217, -0.454], [-12.582, 0.012, -0.454], [-12.582, 3.217, -0.454], [-9.436, 0.012, -0.454], [-9.436, 3.217, -0.454], [-6.291, 0.012, -0.454], [-6.291, 3.217, -0.454], [-4.718, 2.55, 0.454], [-4.718, 0.584, 0.454], [-1.573, 2.55, 0.454], [-1.573, 0.584, 0.454], [-11.009, 2.55, 0.454], [-11.009, 0.584, 0.454], [-7.864, 2.55, 0.454], [-7.864, 0.584, 0.454], [-1.573, 0.012, 2.27], [-1.573, 3.217, 2.27], [-11.009, 0.012, 2.27], [-11.009, 3.217, 2.27], [-7.864, 0.012, 2.27], [-7.864, 3.217, 2.27], [-4.718, 0.012, 2.27], [-4.718, 3.217, 2.27], [-3.145, 2.55, 3.178], [-3.145, 0.584, 3.178], [-12.582, 2.55, 3.178], [-12.582, 0.584, 3.178], [-9.436, 2.55, 3.178], [-9.436, 0.584, 3.178], [-6.291, 2.55, 3.178], [-6.291, 0.584, 3.178], [-12.582, 0.012, 4.994], [-12.582, 3.217, 4.994], [-9.436, 0.012, 4.994], [-9.436, 3.217, 4.994], [-6.291, 0.012, 4.994], [-6.291, 3.217, 4.994], [-3.145, 0.012, 4.994], [-3.145, 3.217, 4.994], [-1.568, 2.552, 5.894], [-1.57, 0.592, 5.883], [-11.009, 2.552, 5.906], [-11.012, 0.588, 5.9], [-7.868, 2.555, 5.909], [-7.867, 0.589, 5.908], [-4.718, 2.55, 5.893], [-4.716, 0.589, 5.897], [-1.557, 5.113, 7.679], [-11.018, 5.112, 7.708], [-4.707, 5.114, 7.705], [-7.875, 5.117, 7.722], [-1.553, 3.222, 7.714], [-4.716, 3.217, 7.717], [-11.01, 3.218, 7.732], [-7.882, 3.217, 7.756], [-3.111, 0.598, 8.578], [-6.286, 0.592, 8.596], [-0.015, 0.599, 8.61], [-9.459, 0.585, 8.622], [-3.121, 2.555, 8.603], [-6.289, 2.546, 8.604], [-9.462, 2.549, 8.664], [-12.58, 2.56, 8.66], [-3.072, 5.106, 10.365], [-0.027, 5.108, 10.396], [-3.151, 3.232, 10.401], [-6.277, 5.144, 10.42], [-9.489, 5.127, 10.44], [-12.53, 3.23, 10.468], [-6.292, 3.254, 10.479], [-9.47, 3.23, 10.551], [-4.66, 0.597, 11.196], [-7.887, 0.627, 11.216], [-4.667, 2.507, 11.238], [-11.048, 0.594, 11.329], [-7.875, 2.548, 11.338], [-11.039, 2.536, 11.478], [-1.566, 0.386, 11.551], [-1.583, 2.742, 11.932], [-6.144, 3.05, 13.144], [-3.871, 0.24, 13.308], [-12.179, 0.238, 13.309], [-7.946, 0.33, 13.45], [-12.166, 2.795, 14.3], [-3.794, 2.801, 14.398], [-8.126, 2.952, 14.755], [-5.968, 1.561, 15.255], [-1.701, 1.598, 15.243], [-10.108, 1.532, 15.295], [-1.72, 4.065, 15.352], [-10.243, 4.048, 15.534], [-5.868, 4.077, 15.499], [-3.802, 0.404, 16.157], [-8.044, 0.192, 16.334], [-12.254, 0.391, 16.18], [-12.219, 2.944, 17.671], [-3.838, 2.961, 17.593], [-8.006, 2.758, 17.666], [-10.221, 0.446, 17.681], [-1.731, 0.189, 17.609], [-5.854, 0.456, 17.658], [-12.388, 0.542, 19.327], [-3.685, 0.558, 19.238], [-8.041, 0.131, 19.135], [-10.354, 4.078, 19.803], [-1.761, 3.813, 19.732], [-5.728, 4.037, 19.742], [-10.05, 1.553, 20.012], [-1.748, 1.05, 20.897], [-6.041, 1.523, 20.001], [-12.317, 2.721, 20.967], [-3.761, 2.661, 20.915], [-8.031, 3.088, 20.562], [-11.665, 0.266, 22.227], [-4.449, 0.161, 22.002], [-8.035, 0.36, 22.312], [-9.986, 2.959, 22.212], [-1.752, 3.837, 22.422], [-6.068, 2.882, 22.221]]}, "structure_relaxed_in_r2scan": {"lattice_angstrom": [[0.0, 5.098, 0.0], [-12.582, 0.0, 0.0], [6.091, -2.533, 41.789]], "species": ["Rh", "Rh", "Rh", "Rh", "Rh", "Rh", "Rh", "Rh", "Rh", "Rh", "Rh", "Rh", "Rh", "Rh", "Rh", "Y", "Y", "Y", "Ga", "Y", "Ga", "N", "N", "N", "Ga", "Ga", "N", "N", "Al", "Al", "Al", "N", "N", "Al", "N", "N", "N", "Ga", "N", "Ga", "N", "Ga", "Ga", "Al", "Al", "Al", "Al", "N", "N", "N", "N", "N", "N", "N", "N", "Ga", "Ga", "Ga", "Ga", "Al", "N", "Al", "N", "Al", "N", "Al", "N", "Ga", "N", "Ga", "N", "Ga", "N", "Ga", "N", "Al", "N", "Al", "N", "Al", "N", "Al", "N", "Ga", "N", "Ga", "N", "Ga", "N", "Ga", "N", "Al", "N", "Al", "N", "Al", "N", "Al", "N", "Ga", "N", "Ga", "N", "Ga", "N", "Ga", "N", "Al", "N", "Al", "N", "Al", "N", "Al", "N", "Ga", "N", "Ga", "N", "Ga", "N", "Ga", "N", "Al", "N", "Al", "N", "Al", "N", "Al", "N", "Ga", "N", "Ga", "N", "Ga", "N", "Ga", "N", "Al", "Al", "Al", "Al", "N", "N", "N", "N", "N", "N", "N", "N", "Ga", "Ga", "Ga", "Ga", "Al", "Al", "N", "Al", "Al", "N", "N", "N", "N", "N", "Ga", "N", "Ga", "Ga", "N", "Y", "Rh", "Y", "Y", "Y", "Rh", "Rh", "Rh", "Rh", "Rh", "Rh", "Rh", "Rh", "Rh", "Rh", "Rh", "Rh", "Y", "Y", "Y", "Rh", "Rh", "Rh", "Rh", "Rh", "Rh", "Rh", "Rh", "Rh", "Rh", "Rh", "Rh", "Rh", "Rh", "Rh", "Y", "Y", "Y", "Rh", "Rh", "Rh"], "cartesian_positions_angstrom": [[-1.49, 5.358, -17.965], [-5.691, 0.237, -17.98], [-9.916, 0.057, -18.07], [-7.727, 3.838, -18.543], [-12.066, 3.971, -17.385], [-3.518, 4.084, -17.374], [-3.51, 1.59, -17.314], [-11.998, 1.48, -17.292], [-9.524, 2.486, -17.307], [-1.357, 2.704, -15.8], [-6.176, 2.658, -16.794], [-7.814, 0.61, -16.566], [-8.271, 3.242, -15.286], [-11.101, 2.915, -15.238], [-4.104, 2.939, -15.235], [-4.841, 0.318, -14.795], [-10.776, 0.324, -14.667], [-1.552, 0.154, -14.674], [-7.912, 0.25, -14.098], [-6.369, 2.796, -13.358], [-9.572, 2.685, -13.209], [-3.165, 0.551, -13.175], [-12.538, 0.567, -13.199], [-6.296, 0.443, -13.101], [-12.552, 2.501, -13.321], [-3.104, 2.466, -13.164], [-9.372, 0.766, -12.993], [-9.438, 3.283, -11.369], [-3.144, 5.098, -11.399], [-12.577, 5.107, -11.43], [-9.433, 0.074, -11.286], [-0.018, 3.2, -11.476], [-3.135, 3.197, -11.387], [-6.291, 5.133, -11.262], [-6.294, 3.252, -11.223], [-1.563, 0.568, -10.469], [-4.691, 0.588, -10.42], [-7.885, 2.57, -10.406], [-11.036, 0.606, -10.43], [-11.034, 2.56, -10.49], [-7.865, 0.619, -10.368], [-1.552, 2.522, -10.483], [-4.704, 2.54, -10.42], [-1.567, 5.101, -8.654], [-11.023, 5.114, -8.63], [-4.703, 5.105, -8.613], [-7.866, 5.116, -8.583], [-11.02, 3.215, -8.66], [-7.88, 3.224, -8.591], [-1.566, 3.203, -8.662], [-4.699, 3.211, -8.609], [-6.28, 0.587, -7.702], [-0.008, 0.582, -7.718], [-3.128, 0.578, -7.716], [-9.454, 0.589, -7.705], [-6.287, 2.551, -7.716], [-12.584, 2.544, -7.733], [-9.457, 2.551, -7.716], [-3.126, 2.54, -7.72], [-6.288, 0.009, -5.894], [-6.29, 3.213, -5.899], [-3.141, 0.007, -5.902], [-3.141, 3.21, -5.905], [-12.583, 0.008, -5.905], [-12.582, 3.209, -5.913], [-9.441, 0.01, -5.896], [-9.442, 3.214, -5.9], [-7.864, 2.55, -4.994], [-7.864, 0.584, -4.994], [-4.718, 2.55, -4.994], [-4.718, 0.584, -4.994], [-1.573, 2.55, -4.994], [-1.573, 0.584, -4.994], [-11.009, 2.55, -4.994], [-11.009, 0.584, -4.994], [-4.718, 0.012, -3.178], [-4.718, 3.217, -3.178], [-1.573, 0.012, -3.178], [-1.573, 3.217, -3.178], [-11.009, 0.012, -3.178], [-11.009, 3.217, -3.178], [-7.864, 0.012, -3.178], [-7.864, 3.217, -3.178], [-6.291, 2.55, -2.27], [-6.291, 0.584, -2.27], [-3.145, 2.55, -2.27], [-3.145, 0.584, -2.27], [-12.582, 2.55, -2.27], [-12.582, 0.584, -2.27], [-9.436, 2.55, -2.27], [-9.436, 0.584, -2.27], [-3.145, 0.012, -0.454], [-3.145, 3.217, -0.454], [-12.582, 0.012, -0.454], [-12.582, 3.217, -0.454], [-9.436, 0.012, -0.454], [-9.436, 3.217, -0.454], [-6.291, 0.012, -0.454], [-6.291, 3.217, -0.454], [-4.718, 2.55, 0.454], [-4.718, 0.584, 0.454], [-1.573, 2.55, 0.454], [-1.573, 0.584, 0.454], [-11.009, 2.55, 0.454], [-11.009, 0.584, 0.454], [-7.864, 2.55, 0.454], [-7.864, 0.584, 0.454], [-1.573, 0.012, 2.27], [-1.573, 3.217, 2.27], [-11.009, 0.012, 2.27], [-11.009, 3.217, 2.27], [-7.864, 0.012, 2.27], [-7.864, 3.217, 2.27], [-4.718, 0.012, 2.27], [-4.718, 3.217, 2.27], [-3.145, 2.55, 3.178], [-3.145, 0.584, 3.178], [-12.582, 2.55, 3.178], [-12.582, 0.584, 3.178], [-9.436, 2.55, 3.178], [-9.436, 0.584, 3.178], [-6.291, 2.55, 3.178], [-6.291, 0.584, 3.178], [-12.582, 0.012, 4.994], [-12.582, 3.217, 4.994], [-9.436, 0.012, 4.994], [-9.436, 3.217, 4.994], [-6.291, 0.012, 4.994], [-6.291, 3.217, 4.994], [-3.145, 0.012, 4.994], [-3.145, 3.217, 4.994], [-1.566, 2.55, 5.893], [-1.57, 0.591, 5.878], [-11.007, 2.553, 5.914], [-11.011, 0.589, 5.9], [-7.871, 2.554, 5.917], [-7.866, 0.588, 5.906], [-4.72, 2.55, 5.896], [-4.717, 0.589, 5.893], [-1.556, 5.114, 7.676], [-11.014, 5.114, 7.714], [-4.714, 5.111, 7.705], [-7.881, 5.115, 7.727], [-1.548, 3.225, 7.703], [-4.725, 3.215, 7.716], [-11.002, 3.219, 7.734], [-7.888, 3.214, 7.759], [-3.112, 0.6, 8.561], [-6.29, 0.589, 8.593], [-0.014, 0.604, 8.599], [-9.458, 0.592, 8.626], [-3.118, 2.553, 8.584], [-6.3, 2.538, 8.614], [-9.464, 2.554, 8.7], [-12.574, 2.563, 8.664], [-3.068, 5.115, 10.351], [-0.018, 5.12, 10.39], [-3.138, 3.241, 10.37], [-6.282, 5.138, 10.423], [-9.496, 5.135, 10.452], [-12.525, 3.244, 10.454], [-6.307, 3.244, 10.469], [-9.474, 3.236, 10.573], [-4.655, 0.596, 11.172], [-7.884, 0.625, 11.223], [-4.653, 2.509, 11.191], [-11.053, 0.618, 11.328], [-7.886, 2.555, 11.406], [-11.055, 2.572, 11.549], [-1.567, 0.418, 11.509], [-1.579, 2.767, 11.896], [-6.036, 3.027, 13.082], [-3.869, 0.291, 13.294], [-12.187, 0.284, 13.296], [-7.995, 0.266, 13.434], [-12.141, 2.838, 14.236], [-3.744, 2.842, 14.421], [-8.161, 2.816, 14.51], [-5.943, 1.612, 15.278], [-1.677, 1.567, 15.33], [-10.16, 1.575, 15.398], [-1.69, 4.041, 15.325], [-10.132, 4.085, 15.43], [-5.947, 4.109, 15.362], [-3.82, 0.296, 16.164], [-8.025, 0.302, 16.278], [-12.216, 0.258, 16.192], [-12.153, 2.848, 17.656], [-3.87, 2.86, 17.584], [-8.0, 2.811, 17.596], [-10.148, 0.314, 17.659], [-1.718, 0.199, 17.554], [-5.896, 0.339, 17.619], [-12.37, 0.491, 19.263], [-3.674, 0.483, 19.184], [-8.034, 0.101, 19.22], [-10.37, 4.062, 19.863], [-1.727, 3.688, 19.66], [-5.717, 4.037, 19.78], [-10.063, 1.549, 19.95], [-1.739, 0.904, 20.772], [-5.995, 1.533, 19.905], [-12.366, 2.662, 20.95], [-3.692, 2.637, 20.869], [-8.026, 3.038, 20.567], [-11.653, 0.202, 22.218], [-4.426, 0.16, 22.015], [-8.017, 0.307, 22.335], [-10.009, 2.87, 22.204], [-1.741, 3.844, 22.475], [-6.014, 2.801, 22.178]]}}, {"contact_face": "(10-11)", "contact_strains_percent": [1.3, -1.7], "area_angstrom2": 64.1, "formula": "Al32Ga36N68Rh39Y12", "electron_barrier_eV": 2.23, "hole_barrier_eV": 1.96, "interface_energy_J_per_m2": null, "rough_electron_barrier_at_the_opposite_face_eV": 2.35, "k_mesh": [6, 2, 1], "largest_force_eV_per_angstrom": 0.092, "relaxation_settled": true, "thickest_mixed_layer_angstrom": 0.8, "contact_atoms": 51, "contact_atoms_over_3.6_angstrom_from_the_semiconductors": 33, "structure_from_the_learned_potential": {"lattice_angstrom": [[0.0, 5.098, 0.0], [-12.582, 0.0, 0.0], [-2.118, 0.442, 37.228]], "species": ["Y", "Rh", "Y", "Rh", "Rh", "Rh", "Rh", "Rh", "Rh", "Rh", "Rh", "Rh", "Rh", "Rh", "Y", "Y", "Ga", "Rh", "Y", "Ga", "Ga", "N", "N", "N", "Ga", "N", "N", "N", "Al", "Al", "Al", "Al", "N", "N", "N", "N", "Ga", "Ga", "N", "N", "Ga", "Ga", "Al", "N", "Al", "N", "Al", "N", "Al", "N", "Ga", "N", "Ga", "N", "Ga", "N", "Ga", "N", "Al", "N", "Al", "N", "Al", "N", "Al", "N", "Ga", "N", "Ga", "N", "Ga", "N", "Ga", "N", "Al", "N", "Al", "N", "Al", "N", "Al", "N", "Ga", "N", "Ga", "N", "Ga", "N", "Ga", "N", "Al", "N", "Al", "N", "Al", "N", "Al", "N", "Ga", "N", "Ga", "N", "Ga", "N", "Ga", "N", "Al", "N", "Al", "N", "Al", "N", "Al", "N", "Ga", "N", "Ga", "N", "Ga", "N", "Ga", "N", "Al", "Al", "Al", "Al", "N", "N", "N", "N", "N", "N", "N", "Ga", "N", "Ga", "Ga", "Ga", "Al", "Al", "Al", "N", "N", "Al", "N", "N", "N", "N", "N", "Ga", "N", "Ga", "Ga", "Ga", "Y", "Y", "Y", "Rh", "Rh", "Rh", "Rh", "Rh", "Rh", "Rh", "Rh", "Rh", "Rh", "Y", "Y", "Rh", "Rh", "Rh", "Rh", "Rh", "Rh", "Y", "Y", "Rh", "Rh", "Rh", "Rh", "Rh", "Rh", "Rh", "Rh", "Rh", "Rh"], "cartesian_positions_angstrom": [[-9.185, 2.374, -15.48], [-0.312, 3.783, -15.136], [-3.202, 4.513, -15.24], [-6.511, 1.228, -15.076], [-6.17, 3.748, -15.118], [-12.131, 1.265, -14.788], [-2.072, 1.758, -14.252], [-8.447, 4.905, -14.069], [-10.823, 4.283, -13.718], [-4.644, 2.34, -13.57], [-10.02, 1.75, -12.964], [-7.312, 2.83, -12.911], [-0.062, 2.76, -12.63], [-2.629, 3.365, -12.412], [-6.476, 0.284, -12.098], [-0.042, 0.219, -11.743], [-3.154, 0.448, -11.532], [-9.426, 4.511, -11.459], [-4.782, 2.858, -10.704], [-10.944, 2.527, -10.572], [-8.108, 2.478, -10.546], [-4.81, 0.482, -10.483], [-8.011, 0.548, -10.431], [-10.855, 0.557, -10.391], [-1.442, 2.652, -10.42], [-1.677, 0.764, -10.285], [-7.857, 3.169, -8.716], [-11.011, 3.179, -8.704], [-7.892, 5.079, -8.657], [-10.972, 5.084, -8.626], [-4.729, 0.065, -8.614], [-1.594, 5.171, -8.573], [-1.555, 3.282, -8.617], [-4.71, 3.27, -8.551], [-12.56, 0.59, -7.719], [-6.321, 0.589, -7.732], [-9.436, 2.508, -7.748], [-12.557, 2.547, -7.727], [-3.166, 0.627, -7.679], [-9.429, 0.554, -7.686], [-3.143, 2.579, -7.702], [-6.301, 2.545, -7.728], [-6.296, 0.011, -5.908], [-6.3, 3.21, -5.909], [-3.15, 0.018, -5.884], [-3.136, 3.224, -5.889], [-12.576, 0.014, -5.9], [-12.577, 3.214, -5.914], [-9.433, -0.001, -5.89], [-9.438, 3.198, -5.929], [-7.864, 2.55, -4.994], [-7.864, 0.584, -4.994], [-4.718, 2.55, -4.994], [-4.718, 0.584, -4.994], [-1.573, 2.55, -4.994], [-1.573, 0.584, -4.994], [-11.009, 2.55, -4.994], [-11.009, 0.584, -4.994], [-4.718, 0.012, -3.178], [-4.718, 3.217, -3.178], [-1.573, 0.012, -3.178], [-1.573, 3.217, -3.178], [-11.009, 0.012, -3.178], [-11.009, 3.217, -3.178], [-7.864, 0.012, -3.178], [-7.864, 3.217, -3.178], [-6.291, 2.55, -2.27], [-6.291, 0.584, -2.27], [-3.145, 2.55, -2.27], [-3.145, 0.584, -2.27], [-12.582, 2.55, -2.27], [-12.582, 0.584, -2.27], [-9.436, 2.55, -2.27], [-9.436, 0.584, -2.27], [-3.145, 0.012, -0.454], [-3.145, 3.217, -0.454], [-12.582, 0.012, -0.454], [-12.582, 3.217, -0.454], [-9.436, 0.012, -0.454], [-9.436, 3.217, -0.454], [-6.291, 0.012, -0.454], [-6.291, 3.217, -0.454], [-4.718, 2.55, 0.454], [-4.718, 0.584, 0.454], [-1.573, 2.55, 0.454], [-1.573, 0.584, 0.454], [-11.009, 2.55, 0.454], [-11.009, 0.584, 0.454], [-7.864, 2.55, 0.454], [-7.864, 0.584, 0.454], [-1.573, 0.012, 2.27], [-1.573, 3.217, 2.27], [-11.009, 0.012, 2.27], [-11.009, 3.217, 2.27], [-7.864, 0.012, 2.27], [-7.864, 3.217, 2.27], [-4.718, 0.012, 2.27], [-4.718, 3.217, 2.27], [-3.145, 2.55, 3.178], [-3.145, 0.584, 3.178], [-12.582, 2.55, 3.178], [-12.582, 0.584, 3.178], [-9.436, 2.55, 3.178], [-9.436, 0.584, 3.178], [-6.291, 2.55, 3.178], [-6.291, 0.584, 3.178], [-12.582, 0.012, 4.994], [-12.582, 3.217, 4.994], [-9.436, 0.012, 4.994], [-9.436, 3.217, 4.994], [-6.291, 0.012, 4.994], [-6.291, 3.217, 4.994], [-3.145, 0.012, 4.994], [-3.145, 3.217, 4.994], [-1.573, 2.552, 5.902], [-1.572, 0.588, 5.892], [-11.006, 2.552, 5.89], [-11.009, 0.592, 5.872], [-7.861, 2.555, 5.914], [-7.862, 0.588, 5.904], [-4.722, 2.553, 5.909], [-4.722, 0.587, 5.908], [-11.002, 5.11, 7.655], [-1.577, 5.112, 7.693], [-7.85, 5.117, 7.715], [-4.735, 5.119, 7.728], [-4.731, 3.22, 7.739], [-10.999, 3.221, 7.712], [-1.565, 3.215, 7.737], [-7.86, 3.219, 7.748], [-9.457, 0.6, 8.563], [-12.561, 0.59, 8.555], [-3.14, 0.592, 8.593], [-3.156, 2.55, 8.626], [-6.303, 0.591, 8.653], [-12.556, 2.549, 8.62], [-9.44, 2.56, 8.644], [-6.29, 2.556, 8.679], [-9.484, 5.112, 10.324], [-12.509, 5.094, 10.314], [-3.137, 5.13, 10.404], [-3.153, 3.24, 10.461], [-6.3, 3.238, 10.529], [-6.322, 5.139, 10.512], [-9.455, 3.225, 10.495], [-12.515, 3.208, 10.478], [-1.506, 0.577, 11.221], [-4.699, 0.637, 11.278], [-7.969, 0.593, 11.29], [-1.544, 2.539, 11.283], [-11.031, 0.541, 11.384], [-4.719, 2.6, 11.47], [-7.874, 2.527, 11.404], [-10.985, 2.548, 11.564], [-9.294, 0.142, 13.165], [-0.49, 0.21, 13.16], [-4.22, 0.443, 13.476], [-2.431, 2.961, 13.503], [-4.91, 3.075, 14.16], [-7.486, 2.75, 13.919], [-10.501, 2.698, 14.112], [-6.654, 5.041, 14.879], [-0.299, 2.665, 14.872], [-2.723, 1.663, 15.738], [-8.789, 1.396, 15.704], [-8.919, 3.944, 15.873], [-2.269, 4.241, 15.806], [-12.082, 0.096, 16.348], [-6.141, 2.494, 16.56], [-4.594, -0.056, 16.66], [-10.859, 2.582, 16.822], [-7.169, -0.016, 17.459], [-0.912, 2.701, 17.471], [-3.509, 2.934, 17.836], [-9.666, 0.385, 17.965], [-8.752, 2.924, 19.146], [-2.395, 0.254, 18.923], [-5.596, 3.835, 19.136], [-11.845, 1.466, 19.012], [-5.26, 1.247, 18.97], [-11.686, 4.011, 18.904], [-7.584, 0.426, 19.966], [-1.149, 2.888, 20.123], [-10.15, 0.218, 20.576], [-3.679, 2.598, 20.474], [-6.29, 2.397, 21.155], [-0.284, 0.132, 20.951]]}, "structure_relaxed_in_r2scan": {"lattice_angstrom": [[0.0, 5.098, 0.0], [-12.582, 0.0, 0.0], [-2.091, 0.297, 37.261]], "species": ["Y", "Rh", "Y", "Rh", "Rh", "Rh", "Rh", "Rh", "Rh", "Rh", "Rh", "Rh", "Rh", "Rh", "Y", "Y", "Ga", "Rh", "Y", "Ga", "Ga", "N", "N", "N", "Ga", "N", "N", "N", "Al", "Al", "Al", "Al", "N", "N", "N", "N", "Ga", "Ga", "N", "N", "Ga", "Ga", "Al", "N", "Al", "N", "Al", "N", "Al", "N", "Ga", "N", "Ga", "N", "Ga", "N", "Ga", "N", "Al", "N", "Al", "N", "Al", "N", "Al", "N", "Ga", "N", "Ga", "N", "Ga", "N", "Ga", "N", "Al", "N", "Al", "N", "Al", "N", "Al", "N", "Ga", "N", "Ga", "N", "Ga", "N", "Ga", "N", "Al", "N", "Al", "N", "Al", "N", "Al", "N", "Ga", "N", "Ga", "N", "Ga", "N", "Ga", "N", "Al", "N", "Al", "N", "Al", "N", "Al", "N", "Ga", "N", "Ga", "N", "Ga", "N", "Ga", "N", "Al", "Al", "Al", "Al", "N", "N", "N", "N", "N", "N", "N", "Ga", "N", "Ga", "Ga", "Ga", "Al", "Al", "Al", "N", "N", "Al", "N", "N", "N", "N", "N", "Ga", "N", "Ga", "Ga", "Ga", "Y", "Y", "Y", "Rh", "Rh", "Rh", "Rh", "Rh", "Rh", "Rh", "Rh", "Rh", "Rh", "Y", "Y", "Rh", "Rh", "Rh", "Rh", "Rh", "Rh", "Y", "Y", "Rh", "Rh", "Rh", "Rh", "Rh", "Rh", "Rh", "Rh", "Rh", "Rh"], "cartesian_positions_angstrom": [[-9.148, 2.422, -15.479], [-0.204, 3.724, -15.194], [-3.113, 4.639, -15.237], [-6.419, 1.23, -15.146], [-6.205, 3.77, -15.132], [-12.195, 1.218, -14.79], [-2.085, 1.924, -14.282], [-8.422, 4.989, -14.085], [-10.781, 4.314, -13.74], [-4.679, 2.428, -13.606], [-10.06, 1.809, -12.97], [-7.354, 2.806, -12.922], [-0.085, 2.78, -12.65], [-2.692, 3.326, -12.345], [-6.442, 0.273, -12.12], [-0.055, 0.233, -11.769], [-3.148, 0.418, -11.469], [-9.408, 4.508, -11.442], [-4.827, 2.84, -10.681], [-10.98, 2.539, -10.597], [-8.124, 2.467, -10.581], [-4.824, 0.494, -10.458], [-7.994, 0.551, -10.448], [-10.88, 0.576, -10.41], [-1.44, 2.66, -10.408], [-1.648, 0.759, -10.268], [-7.856, 3.176, -8.737], [-11.01, 3.19, -8.714], [-7.89, 5.083, -8.666], [-10.979, 5.095, -8.642], [-4.73, 0.061, -8.596], [-1.588, 5.164, -8.558], [-1.552, 3.28, -8.596], [-4.713, 3.271, -8.544], [-12.554, 0.597, -7.707], [-6.328, 0.59, -7.724], [-9.436, 2.518, -7.764], [-12.554, 2.552, -7.725], [-3.165, 0.626, -7.67], [-9.429, 0.562, -7.701], [-3.14, 2.577, -7.7], [-6.306, 2.544, -7.728], [-6.297, 0.009, -5.907], [-6.304, 3.21, -5.908], [-3.151, 0.015, -5.883], [-3.138, 3.223, -5.882], [-12.575, 0.013, -5.899], [-12.574, 3.215, -5.908], [-9.434, 0.002, -5.901], [-9.436, 3.198, -5.937], [-7.864, 2.55, -4.994], [-7.864, 0.584, -4.994], [-4.718, 2.55, -4.994], [-4.718, 0.584, -4.994], [-1.573, 2.55, -4.994], [-1.573, 0.584, -4.994], [-11.009, 2.55, -4.994], [-11.009, 0.584, -4.994], [-4.718, 0.012, -3.178], [-4.718, 3.217, -3.178], [-1.573, 0.012, -3.178], [-1.573, 3.217, -3.178], [-11.009, 0.012, -3.178], [-11.009, 3.217, -3.178], [-7.864, 0.012, -3.178], [-7.864, 3.217, -3.178], [-6.291, 2.55, -2.27], [-6.291, 0.584, -2.27], [-3.145, 2.55, -2.27], [-3.145, 0.584, -2.27], [-12.582, 2.55, -2.27], [-12.582, 0.584, -2.27], [-9.436, 2.55, -2.27], [-9.436, 0.584, -2.27], [-3.145, 0.012, -0.454], [-3.145, 3.217, -0.454], [-12.582, 0.012, -0.454], [-12.582, 3.217, -0.454], [-9.436, 0.012, -0.454], [-9.436, 3.217, -0.454], [-6.291, 0.012, -0.454], [-6.291, 3.217, -0.454], [-4.718, 2.55, 0.454], [-4.718, 0.584, 0.454], [-1.573, 2.55, 0.454], [-1.573, 0.584, 0.454], [-11.009, 2.55, 0.454], [-11.009, 0.584, 0.454], [-7.864, 2.55, 0.454], [-7.864, 0.584, 0.454], [-1.573, 0.012, 2.27], [-1.573, 3.217, 2.27], [-11.009, 0.012, 2.27], [-11.009, 3.217, 2.27], [-7.864, 0.012, 2.27], [-7.864, 3.217, 2.27], [-4.718, 0.012, 2.27], [-4.718, 3.217, 2.27], [-3.145, 2.55, 3.178], [-3.145, 0.584, 3.178], [-12.582, 2.55, 3.178], [-12.582, 0.584, 3.178], [-9.436, 2.55, 3.178], [-9.436, 0.584, 3.178], [-6.291, 2.55, 3.178], [-6.291, 0.584, 3.178], [-12.582, 0.012, 4.994], [-12.582, 3.217, 4.994], [-9.436, 0.012, 4.994], [-9.436, 3.217, 4.994], [-6.291, 0.012, 4.994], [-6.291, 3.217, 4.994], [-3.145, 0.012, 4.994], [-3.145, 3.217, 4.994], [-1.572, 2.551, 5.907], [-1.572, 0.588, 5.892], [-11.007, 2.551, 5.898], [-11.009, 0.592, 5.873], [-7.863, 2.552, 5.913], [-7.863, 0.588, 5.901], [-4.721, 2.549, 5.906], [-4.72, 0.586, 5.904], [-11.007, 5.109, 7.661], [-1.576, 5.109, 7.697], [-7.852, 5.115, 7.716], [-4.732, 5.115, 7.724], [-4.73, 3.218, 7.728], [-11.004, 3.219, 7.722], [-1.561, 3.212, 7.739], [-7.87, 3.217, 7.741], [-9.458, 0.601, 8.559], [-12.563, 0.592, 8.558], [-3.141, 0.595, 8.586], [-3.157, 2.548, 8.624], [-6.298, 0.59, 8.638], [-12.56, 2.547, 8.648], [-9.443, 2.558, 8.657], [-6.295, 2.55, 8.662], [-9.49, 5.111, 10.324], [-12.513, 5.089, 10.322], [-3.133, 5.137, 10.399], [-3.161, 3.248, 10.443], [-6.311, 3.244, 10.485], [-6.318, 5.143, 10.498], [-9.457, 3.225, 10.507], [-12.523, 3.204, 10.499], [-1.508, 0.587, 11.21], [-4.693, 0.657, 11.27], [-7.96, 0.598, 11.261], [-1.568, 2.554, 11.327], [-11.026, 0.54, 11.389], [-4.742, 2.632, 11.438], [-7.866, 2.531, 11.408], [-10.978, 2.539, 11.586], [-9.227, 0.12, 13.149], [-0.485, 0.221, 13.146], [-4.206, 0.537, 13.459], [-2.432, 2.997, 13.553], [-4.952, 3.188, 13.991], [-7.51, 2.698, 13.914], [-10.427, 2.641, 14.157], [-6.614, 5.032, 14.885], [-0.231, 2.707, 14.855], [-2.419, 1.455, 15.682], [-8.792, 1.332, 15.792], [-8.851, 3.884, 15.854], [-2.32, 4.052, 15.93], [-12.06, 0.099, 16.366], [-6.02, 2.472, 16.473], [-4.548, -0.014, 16.655], [-10.831, 2.6, 16.83], [-7.099, -0.059, 17.439], [-0.837, 2.662, 17.502], [-3.452, 2.607, 17.802], [-9.577, 0.145, 18.022], [-8.681, 2.694, 19.102], [-2.385, 0.056, 18.983], [-5.452, 3.804, 19.075], [-11.714, 1.381, 18.981], [-5.343, 1.208, 18.998], [-11.698, 3.928, 18.95], [-7.578, 0.177, 19.967], [-1.066, 2.633, 20.173], [-10.134, 0.103, 20.601], [-3.662, 2.494, 20.451], [-6.265, 2.422, 21.121], [-0.23, 0.091, 20.963]]}}], "notes_on_the_results": {"why_null": "Values of interface_energy_J_per_m2 and interface_energy_with_no_reservoir_J_per_m2 that aren't known to be sound are left out.", "notes": ["the search could add or remove atoms at the chemical potentials given, as if from a reservoir"]}, "run_times": ["structure search with the learned potential PET-MAD, 3 runs (144 to 211 atoms): 768 to 983 s each on 16 vCPUs (AMD EPYC).", "r²SCAN relaxation of a contact's cell in our DFT code (211 atoms): 631 s on 32 vCPUs (Intel Xeon).", "r²SCAN single point of a contact's cell in our DFT code, 2 runs (187 to 211 atoms): 69 to 111 s each on 32 vCPUs (AMD EPYC, Intel Xeon).", "r²SCAN single point of the bulk semiconductor in our DFT code (4 atoms): 4 s on 16 vCPUs (AMD EPYC).", "r²SCAN single points of the bulk references in our DFT code, 3 runs (1 to 4 atoms): 4 to 6 s each on 8 vCPUs (AMD EPYC, Intel Xeon).", "r²SCAN single points of the bulk references in our DFT code, 4 runs (1 to 6 atoms): 4 to 13 s each on 16 vCPUs (AMD EPYC, Intel Xeon).", "r²SCAN relaxation of a contact's cell in our DFT code (187 atoms): 763 s on 16 vCPUs (AMD EPYC)."]}